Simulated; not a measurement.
{"formula": "Fe3Al", "space_group": "Fm-3m", "property": "the elastic constants, and the bulk, shear and Young's moduli", "method": {"name": "small strains, starting from the crystal as relaxed in vdW-DF-cx", "program": "VASP 6.6.1", "run_in": "vdW-DF-cx", "as_run": ["VASP strained the relaxed crystal, in vdW-DF-cx."], "in_general": "The cell is strained slightly along each independent direction, its atoms are relaxed, and the elastic constants are read from the stresses, in the ground state's own method and magnetic order. The moduli are Hill's means for a dense polycrystal at 0 K. They say how a perfect crystal gives at first, and nothing of when it yields or breaks. Our DFT code, VASP or ABINIT gives the forces and stresses, and our own scripts fit the constants to them. Outside our DFT code they also relax the atoms, and they correct VASP's stress for its cutoff."}, "notes": ["VASP strained the relaxed crystal, in vdW-DF-cx."], "caution": "Some of these results are doubtful; see the notes after them.", "structure": {"cell": {"a": 5.678}, "sites": [["Fe", "4a", 0, 0, 0], ["Fe", "8c", 0.25, 0.25, 0.25], ["Al", "4b", 0.5, 0.5, 0.5]], "relaxed_in": "vdW-DF-cx", "starting_structure": "a calculated one from the Materials Project"}, "values": {"bulk_modulus_in_GPa": 191, "shear_modulus_in_GPa": 85, "Young's_modulus_in_GPa": 222}, "notes_on_the_results": {"notes": ["Elastic constants in GPa (atoms relaxed under strains of about 2%): C₁₁ = 236, C₁₂ = 168, C₄₄ = 154.", "A polycrystal, by Hill's mean: bulk modulus 191 GPa, shear modulus 84.8 GPa, Young's modulus 222 GPa, Poisson's ratio 0.31. The crystal is so anisotropic that the mean is only a rough guide, since Reuss's and Voigt's bounds put the shear modulus between 63.8 and 106 GPa."]}, "run_times": {"this_calculation": ["The learned potential PET-OMat, finite-difference Hessian to precondition DFT's relaxation, 3 runs (4 atoms): 1 to 6 s each on 4 vCPUs (Intel Xeon), summing to 13 s.", "VASP, vdW-DF-cx relaxation in a fixed cell for the elastic constants, 3 runs (4 atoms, 18×18×18 k-mesh, spin-polarised): from 1.8 min (1 step) to 9.5 min (2 steps) on 16 vCPUs, summing to 20 min.", "Together these used 5.4 vCPU-hours."]}}